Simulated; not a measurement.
{"formula": "PoI", "space_group": "C2/m", "property": "orbital make-up of the electronic states", "method": {"name": "r²SCAN+rVV10, with Löwdin's projections of the states", "program": "our DFT code", "known_error": "In our tests on 61 crystals, our DFT code and VASP agreed within 0.05 eV on a centre and 1 point on a share nine times in ten, but another choice of orbitals often changes a share by 10 to 60% of itself, and typically moves a centre by 0.1 eV, or by 0.3 for an early metal's d and 0.7 for a metal's p."}, "notes": ["Our DFT code projects the states on free atoms' orbitals, made orthogonal by Löwdin's method, and our own script averages over energy, so counts and shares are approximate.", "A shell's centre is the mean energy of the middle 80% of its filled states, over all its element's atoms, and its marks are the means around their 10% and 90% points. Its count includes its share of the bonds, so a formally empty shell has one too.", "Energies are from the valence-band top, and states are counted down to −17 eV. A shell may have gaps between its marks, so its centre is a mean and needn't be a level. Weight in a distant band can pull a mark far out, and the centre too.", "The shares of the highest filled and the lowest empty state are means over any states that are degenerate with them. Those within 0.3 eV can differ, since a flatter band nearby can outweigh that state.", "The rest of the states lies in shells that aren't named, such as most elements' outer s, or in no orbital, as between the atoms.", "These states are calculated without spin–orbit coupling, which would split I 5p and Po 6p, and could mix or swap the make-up of the band edges.", "The remaining notes are on the crystal's structure and ground state.", "Nearly all the compounds of Po from which the hull is built are copies of like elements' compounds, so a missing competing phase is likelier than usual.", "The ground state's two gaps alone don't show whether spin–orbit coupling has inverted the bands.", "Without spin–orbit coupling, the gap in r²SCAN+rVV10 of a compound of Pb, Bi or Po can be far wider than the real one, as it is in PbTe and Bi₂Te₃.", "With spin–orbit coupling a gap in r²SCAN+rVV10 is usually too narrow, unless the bands are inverted, so it needn't be nearer the real one than the gap without."], "structure": {"cell": {"a": 15.79, "b": 4.347, "c": 12.685, "beta": 131.05}, "sites": [["Po", "4i", 0.1095, 0, 0.3125], ["Po", "4i", 0.2366, 0, 0.6543], ["I", "4i", 0.3374, 0, 0.9438], ["I", "4i", 0.4616, 0, 0.3132]], "relaxed_in": "r²SCAN+rVV10", "starting_structure": "a guess, made by putting other elements into another crystal's structure, with its cell estimated from like compounds, by learned potentials and a fit to DFT's volumes"}, "values": {"filled_shells": {"Po 6p": {"electrons_per_atom": 3.7, "centre_eV": -2.92, "lower_mark_eV": null, "upper_mark_eV": -0.7}, "I 5p": {"electrons_per_atom": 5.3, "centre_eV": -1.78, "lower_mark_eV": -3.9, "upper_mark_eV": -0.5}}, "shares_within_0.3_eV_of_the_valence_band_top_percent": {"I 5p": 58, "Po 6p": 40, "the rest": 2}, "shares_within_0.3_eV_of_the_conduction_band_bottom_percent": {"Po 6p": 68, "I 5p": 23, "the rest": 9}, "shares_of_the_highest_filled_state_percent": {"Po 6p": 52, "I 5p": 46, "the rest": 1}, "shares_of_the_lowest_empty_state_percent": {"Po 6p": 69, "I 5p": 21, "the rest": 10}}, "ground_state": {"method": "r²SCAN+rVV10", "program": "our DFT code", "energy_above_hull_meV_per_atom": 12, "magnetic_order": "none"}, "notes_on_the_results": {"notes": ["Part of Po 6p lies far down, among the s bands, which pull its lower mark down to −6.1 eV, so that isn't given as a value."]}, "run_times": {"this_property": ["Our DFT code, r²SCAN+rVV10 single point with density of states (8 atoms, 7×7×7 k-mesh, 14×14×14 k-mesh for the density of states): 1.9 min on 16 vCPUs (AMD EPYC)."]}}